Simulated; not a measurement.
{"formula": "Sr3HfTi2O9", "space_group": "P-3m1", "property": "infrared spectrum", "method": {"name": "r²SCAN, from the harmonic vibrations at Γ and the Born charges", "program": "dft", "known_error": "In our tests of r²SCAN on 200 measured infrared and Raman lines of 41 crystals, half of the frequencies were within 1.6% and nine in ten within 7%, soft ones worst, but no intensity was compared with a measurement."}, "notes": ["By symmetry, the optical modes are 4A1g + 5Eg, seen in Raman spectra alone; 7A2u + 9Eu, seen in infrared spectra alone; and 2A1u + A2g, seen in neither.", "Only a few kinds of bond are examined in naming a mode's motion, so it may also stretch others.", "The lines are at their harmonic, transverse frequencies. Stability away from Γ wasn't calculated. Intensities are areas, averaged over directions and for a mole of the formula as it's written. A relative one has the largest as 100, and is null where symmetry forbids the line. Brackets give the direction of the field that is absorbed. Only the main shares of the kinetic energy are given.", "The values leave out spin–orbit coupling.", "The remaining notes are on the crystal's structure and ground state.", "The gap in r²SCAN is typically 20 to 30% too narrow, by our tests."], "values": {"infrared_active_lines": 16, "strongest_line_cm-1": 62, "its_intensity_km_per_mol": 7123, "total_intensity_km_per_mol": 26073, "highest_polar_longitudinal_frequency_cm-1": 823, "lines": [{"frequency_cm-1": 62, "symmetry": "Eu (⊥ c)", "relative_intensity": 100, "raman_active": false, "kinetic_energy": "O 67%, Sr 28%"}, {"frequency_cm-1": 67, "symmetry": "A2g", "relative_intensity": null, "raman_active": false, "kinetic_energy": "O 100%"}, {"frequency_cm-1": 68, "symmetry": "A1u", "relative_intensity": null, "raman_active": false, "kinetic_energy": "O 100%"}, {"frequency_cm-1": 79, "symmetry": "A2u (∥ c)", "relative_intensity": 38, "raman_active": false, "kinetic_energy": "Sr 57%, O 41%"}, {"frequency_cm-1": 88, "symmetry": "Eg", "relative_intensity": null, "raman_active": true, "kinetic_energy": "O 90%"}, {"frequency_cm-1": 95, "symmetry": "A1g", "relative_intensity": null, "raman_active": true, "kinetic_energy": "Sr 96%"}, {"frequency_cm-1": 99, "symmetry": "Eu (⊥ c)", "relative_intensity": 16, "raman_active": false, "kinetic_energy": "O 75%, Sr 24%"}, {"frequency_cm-1": 110, "symmetry": "Eg", "relative_intensity": null, "raman_active": true, "kinetic_energy": "Sr 93%"}, {"frequency_cm-1": 111, "symmetry": "Eu (⊥ c)", "relative_intensity": 17, "raman_active": false, "kinetic_energy": "Sr 72%, O 23%"}, {"frequency_cm-1": 120, "symmetry": "A2u (∥ c)", "relative_intensity": 12, "raman_active": false, "kinetic_energy": "Sr 72%, O 22%"}, {"frequency_cm-1": 156, "symmetry": "Eu (⊥ c)", "relative_intensity": 42, "raman_active": false, "kinetic_energy": "Hf 35%, Sr 33%, Ti 21%"}, {"frequency_cm-1": 163, "symmetry": "A2u (∥ c)", "relative_intensity": 29, "raman_active": false, "kinetic_energy": "Hf 44%, Sr 25%, O 17%"}, {"frequency_cm-1": 220, "symmetry": "Eu (⊥ c)", "relative_intensity": 0, "raman_active": false, "kinetic_energy": "O 100%"}, {"frequency_cm-1": 221, "symmetry": "A1u", "relative_intensity": null, "raman_active": false, "kinetic_energy": "O 100%"}, {"frequency_cm-1": 276, "symmetry": "Eu (⊥ c)", "relative_intensity": 14, "raman_active": false, "kinetic_energy": "Ti 57%, Hf 30%"}, {"frequency_cm-1": 295, "symmetry": "A2u (∥ c)", "relative_intensity": 10, "raman_active": false, "kinetic_energy": "Ti 59%, Hf 22%"}, {"frequency_cm-1": 343, "symmetry": "A1g", "relative_intensity": null, "raman_active": true, "kinetic_energy": "Ti 55%, O 44%"}, {"frequency_cm-1": 357, "symmetry": "Eg", "relative_intensity": null, "raman_active": true, "kinetic_energy": "O 53%, Ti 47%"}, {"frequency_cm-1": 405, "symmetry": "Eu (⊥ c)", "relative_intensity": 0, "raman_active": false, "kinetic_energy": "O 98%"}, {"frequency_cm-1": 406, "symmetry": "Eg", "relative_intensity": null, "raman_active": true, "kinetic_energy": "O 51%, Ti 47%"}, {"frequency_cm-1": 446, "symmetry": "A2u (∥ c)", "relative_intensity": 2, "raman_active": false, "kinetic_energy": "O 89%"}, {"frequency_cm-1": 463, "symmetry": "A1g", "relative_intensity": null, "raman_active": true, "kinetic_energy": "O 60%, Ti 38%"}, {"frequency_cm-1": 496, "symmetry": "Eu (⊥ c)", "relative_intensity": 2, "raman_active": false, "kinetic_energy": "O 98%", "motion": "stretches Ti–O"}, {"frequency_cm-1": 546, "symmetry": "A2u (∥ c)", "relative_intensity": 28, "raman_active": false, "kinetic_energy": "O 100%", "motion": "stretches Ti–O"}, {"frequency_cm-1": 563, "symmetry": "Eu (⊥ c)", "relative_intensity": 53, "raman_active": false, "kinetic_energy": "O 99%", "motion": "stretches Hf–O and Ti–O"}, {"frequency_cm-1": 588, "symmetry": "Eg", "relative_intensity": null, "raman_active": true, "kinetic_energy": "O 100%", "motion": "stretches Hf–O and Ti–O"}, {"frequency_cm-1": 816, "symmetry": "A2u (∥ c)", "relative_intensity": 0, "raman_active": false, "kinetic_energy": "O 98%", "motion": "stretches Ti–O"}, {"frequency_cm-1": 861, "symmetry": "A1g", "relative_intensity": null, "raman_active": true, "kinetic_energy": "O 96%", "motion": "stretches Ti–O and Hf–O"}]}, "structure": {"cell": {"a": 5.619, "c": 6.899}, "sites": [["Sr", "1a", 0, 0, 0], ["Sr", "2d", "1/3", "2/3", 0.3245], ["Hf", "1b", 0, 0, 0.5], ["Ti", "2d", "1/3", "2/3", 0.8375], ["O", "3e", 0.5, 0, 0], ["O", "6i", 0.171, 0.829, 0.674]], "relaxed_in": "r²SCAN", "starting_structure": "a calculated one from the Alexandria database"}, "ground_state": {"method": "r²SCAN", "program": "dft", "energy_above_hull_meV_per_atom": 18, "magnetic_order": "none"}, "notes_on_the_results": {"notes": ["The Born charges, as means over directions and each element's atoms, are 2.53 for Sr, 6.41 for Hf, 6.68 for Ti and −3.04 for O. A line's dipole needn't follow from the mean Born charges, since their principal values run from −5.44 to −1.90 for O."]}, "run_times": {"this_property": ["r²SCAN DFPT Γ-point phonons, permittivity and Born charges with their ground state (15 atoms, 100 k-points, further k-points of its own for the field's response): 36 s on 16 vCPUs (AMD EPYC)."]}}